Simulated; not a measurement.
{"formula": "MgZnTe2", "space_group": "P-4m2", "property": "refractive index and optical absorption", "method": {"name": "r²SCAN+rVV10 by independent particles, moved to HSE06's gap, without excitons, local fields, phonons or spin–orbit coupling", "program": "dft", "known_error": "In our tests on 54 crystals with direct gaps over 1.2 eV, it missed the refractive index measured below the gap by 3% on average, while Abbe numbers were about a quarter too high, and absorption near the edge was often only half the measured."}, "notes": ["The onsets share the error of HSE06's gap. In our tests on 150 semiconductors to which it gave 1 to 4 eV, HSE06 missed the measured gap by 0.3 eV on average, and was up to about 1 eV too narrow in ionic ones.", "The remaining notes are on the crystal's structure and ground state.", "The gap in r²SCAN+rVV10 is typically 20 to 30% too narrow, by our tests.", "With spin–orbit coupling a gap in r²SCAN+rVV10 is usually too narrow, so it needn't be nearer the real one than the gap without."], "caution": "Some of these results are doubtful; see the notes after them.", "structure": {"cell": {"a": 4.409, "c": 6.319}, "sites": [["Mg", "1a", 0, 0, 0], ["Zn", "1c", 0.5, 0.5, 0.5], ["Te", "2g", 0, 0.5, 0.2651]], "relaxed_in": "r²SCAN+rVV10", "starting_structure": "a calculated one, made by putting other elements into a structure from the Materials Project or the Crystallography Open Database and relaxing it with the learned potential PET-OMat"}, "values": {"refractive_index_at_long_wavelengths": 2.49, "electronic_permittivity": 6.18, "refractive_index_at_589_nm": 2.69, "refractive_index_at_589_nm_by_polarisation": {"across c": 2.69, "along c": 2.68}, "birefringence_at_long_wavelengths": 0.01, "birefringence_at_589_nm": 0.015, "abbe_number": null, "onset_of_direct_absorption_at_1_per_μm_eV": 2.59, "onset_above_band_gap_eV": 0.04, "onset_of_direct_absorption_at_10_per_μm_eV": 3.47, "direct_absorption_at_589_nm_per_μm": 0, "efficiency_of_an_ideal_solar_cell_0.5_μm_thick_by_direct_absorption_percent": 10.4}, "ground_state": {"method": "r²SCAN+rVV10", "program": "dft", "energy_above_hull_meV_per_atom": 21, "magnetic_order": "none"}, "notes_on_the_results": {"notes": ["Every transition is moved up by 0.43 eV, which makes the least direct gap 2.55 eV, as in HSE06. That is also its band gap.", "The transition across r²SCAN+rVV10's least direct gap, at Γ, is allowed: its Kane energy 2|p|²/m is 6.52 eV, as a mean over polarisations (9.8 across c and 0.00 along c). That is summed over the 2 transitions within about 0.03 eV of the lowest. Another strong transition lies only 0.03 eV higher, and isn't counted.", "The polarisations' onsets lie close together: their spread, from where one reaches 1 per μm to where all do, is 0.04 eV.", "Up to 10 eV, the mean ε₂, smoothed, has peaks of 15 at 5.1 eV, 14 at 5.7 eV and 10 at 6.6 eV.", "The mean index rises by 0.2313 from 656 to 486 nm, for an Abbe number of 7.3, which doesn't count, since the crystal absorbs at or near those wavelengths.", "Sunlight (AM1.5G) offers 5.6 mA/cm² above the band gap of 2.55 eV, of which a film 500 nm thick on a mirror, with no reflection at its front, absorbs 5.0. With only the radiative loss of a perfect absorber with that gap, a film's efficiency would be 10.4%.", "Spin–orbit coupling, which is left out, narrows the least direct gap by 0.30 eV, and may move the onsets by as much.", "The remaining notes are on the crystal's structure and ground state.", "Another structure of this formula, one from Alexandria in space group I-42d, lies 6 meV per atom below the crystal."]}, "run_times": {"this_property": ["HSE06 single point with band energies (4 atoms, 72 k-points, bands at 2 k-points): 8 s on 16 vCPUs (AMD EPYC).", "r²SCAN+rVV10 single point with independent-particle optics, 2 runs (4 atoms, 150 k-points): 10 s (1 k-point for the optics, 9 empty bands) and 50 s (23 empty bands) on 4 vCPUs (AMD EPYC).", "Together these used 6.1 vCPU-minutes."]}}